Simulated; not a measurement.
{"formula": "Y2W2O9", "space_group": "P2_1/c", "property": "effective masses", "method": {"name": "r²SCAN without spin–orbit coupling or phonons, as the bare bands' conductivity masses, averaged over each edge's carriers at 300 K", "program": "The DFT code and BoltzTraP2 26.3.1"}, "notes": ["A carrier's mass is the harmonic mean over directions.", "The distance to the next band is the least at one k-point, among the states within 0.1 eV of the edge.", "Spin–orbit coupling on its heavy atoms can change the masses markedly.", "Coordinates of k are in the reciprocal axes of the conventional cell.", "The remaining notes are on the crystal's structure and ground state.", "In a wide-gap oxide of Ti, V, Nb, Ta, Mo or W, the gap in r²SCAN is typically 0 to 15% below the measured edge of absorption, by our tests."], "caution": "Some of these results are doubtful; see the notes after them.", "values": {"electron_mass_mₑ": 3.6, "electron_masses_by_direction_mₑ": {"at 6° from the normal to the ab plane": 2.1, "at 6° from a": 3.3, "along b": 15}, "electron_density_of_states_mass_mₑ": 7.5, "effective_density_of_conduction_states_at_300_K_per_cm3": 5.2e+20, "conduction_bottom_at": "near k = (0, 0.22, 0)", "distance_to_the_next_conduction_band_eV": 0.0, "hole_mass_mₑ": 4.0, "hole_masses_by_direction_mₑ": {"at 20° from c": 1.7, "at 20° from the normal to the bc plane": 6.9, "along b": 27}, "hole_density_of_states_mass_mₑ": 8.0, "effective_density_of_valence_states_at_300_K_per_cm3": 5.7e+20, "valence_top_at": "near k = (0.07, 0, 0.03)", "distance_to_the_next_valence_band_eV": 0.0}, "structure": {"cell": {"a": 7.537, "b": 9.627, "c": 9.131, "beta": 108.05}, "sites": [["Y", "4e", 0.2069, 0.0482, 0.4306], ["Y", "4e", 0.2723, 0.0588, 0.8412], ["W", "4e", 0.0768, 0.7223, 0.4633], ["W", "4e", 0.436, 0.7441, 0.2674], ["O", "4e", -0.0022, 0.5916, 0.3175], ["O", "4e", 0.0537, 0.1038, 0.6077], ["O", "4e", 0.0941, 0.2046, 0.9319], ["O", "4e", 0.2358, 0.6336, 0.1455], ["O", "4e", 0.2482, 0.6819, 0.8665], ["O", "4e", 0.2745, 0.6197, 0.5814], ["O", "4e", 0.3923, 0.2114, 0.3351], ["O", "4e", 0.4372, 0.0931, 0.6536], ["O", "4e", 0.4891, 0.1125, 0.0884]], "relaxed_in": "r²SCAN", "starting_structure": "a calculated one from the Alexandria database"}, "ground_state": {"method": "r²SCAN", "program": "dft", "energy_above_hull_meV_per_atom": 14, "magnetic_order": "none"}, "notes_on_the_results": {"notes": ["The valence band comes within 0.02 eV of its top at a point near k = (0, 0.22, 0) too.", "HSE06 puts the conduction bottom at Γ, so the electrons' masses may differ from these.", "HSE06 puts the valence top at Γ, so the holes' masses may differ from these."], "on_the_method": {"known_error": "We have no test on bands as narrow as its electrons' and holes', whose masses depend strongly on the functional, and whose real carriers often hop as small polarons."}}, "run_times": {"this_property": ["r²SCAN single point with band energies, 6 runs (52 atoms, 20 k-points): from 10 s (bands at 2 k-points) to 2.9 min (bands at 320 k-points) on 16 vCPUs (AMD EPYC), summing to 8.8 min.", "BoltzTraP2, band interpolation and Boltzmann transport (52 atoms, 18 bands, 485 irreducible k-points): 5 s on 4 vCPUs (AMD EPYC).", "Together these used 2.4 vCPU-hours."]}}